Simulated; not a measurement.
{"property": "formation energy and charge levels of a defect in a 2D semiconductor or insulator", "host": "monolayer HfS₂ (1T)", "formula": "HfS2", "defect": "an adatom of Zr", "symbol": "Zr_ad", "series": ["Adatoms on monolayer HfS₂, with what is put in changing", "Monolayers with Zr as an adatom, with the host changing"], "method": "Plane-wave PAW DFT in our DFT code, on a free-standing monolayer that repeats only in its plane, with no symmetry and no vibrations. r²SCAN+rVV10 made 85 rough relaxations in a cell of 36 sites at one k-point, from different sites, remade bonds, random moves and net spins, and from the lowest neutral shapes among 120 relaxations in a learned potential. The search had no starts from the learned potential PET-MAD. In 3,051 other cases its starts gave a neutral form over 0.1 eV (4% of a typical gap) below the other first starts' in 1.0%, and such a form of another defect in 2.4%. That test covered only neutral states. r²SCAN+rVV10 relaxed the lowest few at each charge in the main cell of 108 sites at Γ, and HSE06, which has no dispersion here, relaxed the lowest few of those, and each charge's shape at the next. r²SCAN+rVV10 also tried HSE06's lowest. rev-vdW-DF2 relaxed only r²SCAN+rVV10's lowest, or failing that HSE06's. Each of these three functionals has its own lattice, which is held. Forces were brought under 0.025 eV/Å. The charges from −2 to +2 were tried. The screened hybrid is a single point on HSE06's structure. It is r²SCAN with a share of exact exchange that follows the sheet's calculated screening, from 10% at short range to 100% at long range. Spin–orbit coupling is only in the values that name it, which are single points with any moment along the normal. Each listed charge's lowest state in the main cell was tested by our DFT code's search for lower electronic states. A charged cell is corrected to a lone defect by our own form of the dielectric-slab correction (after Komsa and others, Phys. Rev. X 4, 031044), with r²SCAN+rVV10's static polarisabilities and the far atoms' potentials.", "lab_check_and_known_error": "This kind missed its lab check for levels, sites and ionisation energies, and passed it for the type of doping. The levels were measured by tunnelling in Mo and W dichalcogenides on substrates, while these sheets are free, and are themselves uncertain by 0.1 to 0.35 eV. With spin–orbit shifts added, HSE06's one-electron levels missed 21 measured depths by 0.30 eV on average (14% of the gap, against a mark of 10%), mostly by being shallower, and ordered 87% of clearly different pairs rightly. Its charge transition levels missed 12 by 0.29 eV (15%), the screened hybrid's by 0.27 (14%), and both ordered only 55% rightly. HSE06 had the measured type of doping in 24 of 26 cases, and the site, shape or spin in 10 of 14, some of them measured on thicker crystals, and two hosts' ionisation energies missed by 3% on average. Before doubtful measurements were set aside those were 25 of 29, 10 of 15 and, for three hosts, 6%. No formation energy was checked against a measurement. In r²SCAN+rVV10, and mostly in Mo and W dichalcogenides, a cell about twice as large moved formation energies and levels by 0.02 eV on average (under 1% of the mean energy or gap), though a shallow carrier's can move by 0.2. In that functional VASP repeated 49 formation energies to 0.02 eV on average (0.7% of their mean size), and 99 levels to under 0.01 eV (0.3% of the gap). In 59 cases from across this kind, a search with three times the starts found an HSE06 state that was over 0.1 eV lower (4% of a typical gap) at 10 of 195 charges, by up to 0.85 eV, though at none in a Mo or W dichalcogenide.", "definitions": "A defect counts as named while its guests stay near their sites and no other atom leaves its own by most of a bond. Other defects of the same atoms, such as swaps, weren't searched in full. Charge transition levels are thermodynamic, between the lowest shapes and spins found at each charge, and include the weakly screened energy of charging a sheet in vacuum. Of the band gaps, only the screened hybrid's and G₀W₀'s have that energy too, so a level just beyond another method's edge (a negative depth) can be inside a free sheet's gap. The screened hybrid's depths can be a few tenths of an eV too large, as its gap is mostly wider than G₀W₀'s and lacks spin–orbit coupling. A substrate or a dielectric would narrow the gap, and make donors and acceptors shallower. A carrier spreads over the cell if its mean weight on the outer half of the atoms is over 60% of that on all. A charge that is only such a carrier isn't counted, and a method that doesn't hold a charge has no value for its levels. A defect that is positive at mid-gap acts as a donor, and one that is negative as an acceptor, while a neutral one may still be a deep trap. There two charges are given where a level lies within 0.1 eV, and a neutral defect's spread carrier counts as given up. The screening length is 2π times the in-plane polarisability. One-electron levels are Kohn–Sham eigenvalues above that method's valence band, aligned by the far atoms with no charge correction. They're among the ten bands on either side of the last filled one, less those that spread over the cell. Without spin or spin–orbit coupling each holds two electrons. HSE06's solid reservoirs have r²SCAN+rVV10's cells, which are scaled to its own minimum unless they hold layers, chains or molecules. In a limit that is rich in one of the host's elements, the monolayer sets the other's, and no further compound is considered. A method in which the monolayer is unstable against its elements has no such limits. Heights count from the bent sheet, and nearest atoms are in Å from the defect's middle, with z along the normal. Moments are Hirshfeld's. A small v is a vacancy.", "notes": ["The charge +3 wasn't tried, and may be stable too."], "host_values": {"lattice_constants_Å": {"HSE06": [3.649], "r²SCAN+rVV10": [3.633], "rev-vdW-DF2": [3.629]}, "bonds_in_HSE06_Å": {"Hf–S": [2.55]}, "band_gap_eV": {"HSE06": 2.18, "screened hybrid": 3.05, "r²SCAN+rVV10": 1.63, "rev-vdW-DF2": 1.22, "r²SCAN+rVV10 with spin–orbit coupling": 1.56, "G₀W₀ from r²SCAN, on HSE06's structure": 3.04}, "valence_band_from_the_vacuum_eV": {"HSE06": -7.06, "screened hybrid": -7.5, "r²SCAN+rVV10": -6.71, "rev-vdW-DF2": -6.52, "r²SCAN+rVV10 with spin–orbit coupling": -6.64}, "static_screening_length_in_r²SCAN+rVV10_Å": 101.8, "carriers_trapped_by_the_perfect_sheet": {"about": "In the same cells and methods, the sheet with no defect was searched for a pair of holes or of electrons that traps itself, from joined atoms and broken bonds, and in HSE06 for a single carrier, from a few distortions. A positive depth means that they are lower trapped than in the band, and a negative one that the state is metastable. No barrier to trapping was calculated, and none of this was checked against a measurement.", "states": [{"carriers": "two holes", "structure_in_HSE06": "Of the host's atoms, these have drawn together: S–S from 3.65 to 2.09 Å. Of the host's atoms, these have drawn apart: Hf–S from 2.55 to 3.66 Å (×2). The sheet bends by 0.2 Å across the cell.", "transition": "(+2/0)", "above_the_valence_band_eV": {"HSE06": -0.27, "screened hybrid": 0.06, "r²SCAN+rVV10": -0.7}}]}, "formation_energy_eV_per_formula_unit": {"HSE06": -5.32, "r²SCAN+rVV10": -5.21, "rev-vdW-DF2": -4.72}}, "formation_energy_when_neutral_eV": {"caution": "Some of these results are doubtful; see the notes after them.", "from hcp Zr": {"HSE06": 0.99, "r²SCAN+rVV10": 0.96, "rev-vdW-DF2": 0.75}, "notes_on_the_results": {"caution": ["The defect overlaps its images, so this value depends on the cell's size. In r²SCAN+rVV10 it moves by +0.13 eV from Γ to the zone's boundary."]}}, "energy_released_as_the_free_neutral_atom_joins_the_sheet_eV": {"HSE06": 4.71, "r²SCAN+rVV10": 5.0, "rev-vdW-DF2": 5.6}, "charge_with_the_Fermi_level_at_mid_gap": {"HSE06": "+1", "screened hybrid": "+1", "r²SCAN+rVV10": "+1", "rev-vdW-DF2": "+1 or 0"}, "charges_stable_within_the_gap": {"HSE06": [2, 1, 0, -1], "screened hybrid": [2, 1, 0, -1, -2]}, "charge_transition_levels": [{"transition": "(+2/+1)", "from_the_vacuum_eV": {"HSE06": -6.08, "screened hybrid": -6.09, "r²SCAN+rVV10": -6.12, "rev-vdW-DF2": -6.21, "r²SCAN+rVV10 with spin–orbit coupling": -6.12}, "above_the_valence_band_eV": {"HSE06": 0.98, "screened hybrid": 1.4, "r²SCAN+rVV10": 0.59, "rev-vdW-DF2": 0.3, "r²SCAN+rVV10 with spin–orbit coupling": 0.52}, "below_the_conduction_band_eV": {"HSE06": 1.2, "screened hybrid": 1.65, "r²SCAN+rVV10": 1.04, "rev-vdW-DF2": 0.92, "r²SCAN+rVV10 with spin–orbit coupling": 1.04}}, {"transition": "(+1/0)", "from_the_vacuum_eV": {"HSE06": -5.57, "screened hybrid": -5.56, "r²SCAN+rVV10": -5.6, "rev-vdW-DF2": -5.83, "r²SCAN+rVV10 with spin–orbit coupling": -5.6}, "above_the_valence_band_eV": {"HSE06": 1.49, "screened hybrid": 1.93, "r²SCAN+rVV10": 1.11, "rev-vdW-DF2": 0.69, "r²SCAN+rVV10 with spin–orbit coupling": 1.04}, "below_the_conduction_band_eV": {"HSE06": 0.7, "screened hybrid": 1.12, "r²SCAN+rVV10": 0.52, "rev-vdW-DF2": 0.53, "r²SCAN+rVV10 with spin–orbit coupling": 0.52}}, {"transition": "(0/-1)", "from_the_vacuum_eV": {"HSE06": -5.17, "screened hybrid": -5.16, "r²SCAN+rVV10": -5.22, "rev-vdW-DF2": -5.41, "r²SCAN+rVV10 with spin–orbit coupling": -5.21}, "above_the_valence_band_eV": {"HSE06": 1.89, "screened hybrid": 2.33, "r²SCAN+rVV10": 1.49, "rev-vdW-DF2": 1.11, "r²SCAN+rVV10 with spin–orbit coupling": 1.43}, "below_the_conduction_band_eV": {"HSE06": 0.29, "screened hybrid": 0.72, "r²SCAN+rVV10": 0.13, "rev-vdW-DF2": 0.11, "r²SCAN+rVV10 with spin–orbit coupling": 0.13}}, {"transition": "(-1/-2)", "from_the_vacuum_eV": {"HSE06": -4.76, "screened hybrid": -4.77, "r²SCAN+rVV10": -4.82, "rev-vdW-DF2": -5.0, "r²SCAN+rVV10 with spin–orbit coupling": -4.81}, "above_the_valence_band_eV": {"HSE06": 2.29, "screened hybrid": 2.73, "r²SCAN+rVV10": 1.89, "rev-vdW-DF2": 1.52, "r²SCAN+rVV10 with spin–orbit coupling": 1.83}, "below_the_conduction_band_eV": {"HSE06": -0.11, "screened hybrid": 0.33, "r²SCAN+rVV10": -0.26, "rev-vdW-DF2": -0.3, "r²SCAN+rVV10 with spin–orbit coupling": -0.27}}], "agreement_of_the_methods": "HSE06, r²SCAN+rVV10 and rev-vdW-DF2 agree on the sign of the formation energy from the elements, and span 0.24 eV, or 24% of the largest. HSE06, screened hybrid, r²SCAN+rVV10 and rev-vdW-DF2 agree on its charge at mid-gap, though a level lies close to there. From the vacuum, the 4 functionals' (+2/+1) levels span 0.13 eV, or 6% of HSE06's gap. From the vacuum, the 4 functionals' (+1/0) levels span 0.27 eV, or 12% of HSE06's gap. From the vacuum, the 4 functionals' (0/-1) levels span 0.25 eV, or 11% of HSE06's gap. From the vacuum, the 4 functionals' (-1/-2) levels span 0.24 eV, or 11% of HSE06's gap.", "states": [{"charge": 2, "method": "HSE06", "net_spin_μB": 2, "structure": "One Zr lies 1.16 Å beyond the sheet's outer plane of atoms, in line with a site of S on the sheet's far side along the normal, with 3 S at 2.42 (×2) and 2.44 Å and 3 Hf at 3.27 and 3.51 (×2) Å.", "largest_moments_μB": ["Zr 1.08", "Hf 0.21", "S 0.10", "S 0.09", "S 0.06", "Hf 0.05"], "Bader_charges_e": ["Zr +1.65"], "one_electron_levels_in_the_gap_eV": {"HSE06": ["0.81: up, filled, 52% on Zr, 34% on S, 14% on Hf", "1.10: up, filled, 40% on Zr, 38% on S, 22% on Hf", "1.94: up, empty, 42% on Hf, 42% on S, 16% on Zr", "2.00: down, empty, 49% on Hf, 41% on S, 10% on Zr", "2.04: down, empty, 49% on Hf, 43% on S, 8% on Zr", "2.07: down, empty, 52% on Hf, 43% on S, 5% on Zr"], "r²SCAN+rVV10 with spin–orbit coupling": ["0.66: filled", "0.92: filled", "1.29: empty", "1.39 (×2): empty", "1.45: empty"]}, "charge_correction_eV": 2.25, "nearest_atoms": ["Zr 0.00 0.00 2.56", "S -0.14 -2.16 1.47", "S 1.80 1.20 1.46", "S -1.89 1.09 1.47", "Hf 1.77 -1.02 0.01", "Hf -0.08 2.22 -0.16", "Hf -1.97 -1.05 -0.17"], "next_states_found": [{"higher_by_eV": {"HSE06": 0.06}, "net_spin_μB": 0, "structure": "One Zr lies 1.25 Å beyond the sheet's outer plane of atoms, in line with a site of Hf along the normal, with 3 S at 2.44 Å and 1 Hf at 2.81 Å."}, {"higher_by_eV": {"HSE06": 0.07}, "net_spin_μB": 0, "structure": "One Zr lies 1.13 Å beyond the sheet's outer plane of atoms, in line with a site of S on the sheet's far side along the normal, with 3 S at 2.41 Å and 3 Hf at 3.16 and 3.55 (×2) Å. Its moments are opposed (a broken-symmetry state), so this isn't a true gap between multiplets."}]}, {"charge": 1, "method": "HSE06", "net_spin_μB": 3, "structure": "One Zr lies 1.08 Å beyond the sheet's outer plane of atoms, in line with a site of S on the sheet's far side along the normal, with 3 S at 2.44 Å and 3 Hf at 3.31 Å.", "largest_moments_μB": ["Zr 1.27", "Hf 0.21", "Hf 0.21", "Hf 0.21", "S 0.12", "S 0.12", "S 0.12"], "Bader_charges_e": ["Zr +1.53"], "one_electron_levels_in_the_gap_eV": {"HSE06": ["0.79: up, filled, 46% on Zr, 36% on S, 18% on Hf", "1.06 (×2): up, filled, 41% on S, 31% on Zr, 28% on Hf", "2.00 (×3): down, empty, 49% on Hf, 41% on S, 9% on Zr"], "r²SCAN+rVV10 with spin–orbit coupling": ["0.59: filled", "0.85 (×2): filled", "1.39 (×3): empty"]}, "charge_correction_eV": 0.66, "nearest_atoms": ["Zr 0.00 0.00 2.54", "S 1.92 1.11 1.52", "S 0.00 -2.22 1.52", "S -1.92 1.11 1.52", "Hf 1.84 -1.06 0.01", "Hf 0.00 2.13 0.01", "Hf -1.84 -1.06 0.01", "S 0.00 0.00 -1.38"], "next_states_found": [{"higher_by_eV": {"HSE06": 0.18}, "net_spin_μB": 1, "structure": "One Zr lies 1.07 Å beyond the sheet's outer plane of atoms, in line with a site of S on the sheet's far side along the normal, with 3 S at 2.42 (×2) and 2.44 Å and 3 Hf at 3.30 Å."}]}, {"charge": 0, "method": "HSE06", "net_spin_μB": 2, "structure": "One Zr lies 1.03 Å beyond the sheet's outer plane of atoms, in line with a site of S on the sheet's far side along the normal, with 3 S at 2.43 Å and 3 Hf at 3.18 Å.", "largest_moments_μB": ["Zr 0.72", "Hf 0.18", "Hf 0.18", "Hf 0.18", "S 0.08", "S 0.08", "S 0.08"], "Bader_charges_e": ["Zr +1.39"], "one_electron_levels_in_the_gap_eV": {"HSE06": ["0.89: up, filled, 38% on S, 31% on Hf, 31% on Zr", "1.02 (×2): up, filled, 39% on S, 32% on Hf, 29% on Zr", "1.15: down, filled, 37% on S, 33% on Hf, 30% on Zr", "1.92 (×2): down, empty, 48% on Hf, 39% on S, 13% on Zr"], "r²SCAN+rVV10 with spin–orbit coupling": ["0.71: filled", "0.79 (×2): filled", "0.89: filled", "1.32 (×2): empty"]}, "nearest_atoms": ["Zr 0.00 0.00 2.48", "S 1.95 1.13 1.55", "S 0.00 -2.25 1.55", "S -1.95 1.12 1.55", "Hf 1.75 -1.01 0.03", "Hf 0.00 2.02 0.02", "Hf -1.75 -1.01 0.02"], "next_states_found": [{"higher_by_eV": {"HSE06": 0.09}, "net_spin_μB": 0, "structure": "One Zr lies 1.05 Å beyond the sheet's outer plane of atoms, in line with a site of S on the sheet's far side along the normal, with 3 S at 2.42 Å and 3 Hf at 3.11 (×2) and 3.50 Å."}]}, {"charge": -1, "method": "HSE06", "net_spin_μB": 1, "structure": "One Zr lies 1.02 Å beyond the sheet's outer plane of atoms, in line with a site of S on the sheet's far side along the normal, with 3 S at 2.43 Å and 3 Hf at 3.12 (×2) and 3.22 Å.", "largest_moments_μB": ["Zr 0.33", "Hf 0.19"], "Bader_charges_e": ["Zr +1.33"], "one_electron_levels_in_the_gap_eV": {"HSE06": ["0.99: up, filled, 37% on S, 34% on Hf, 29% on Zr", "1.16: up, filled, 38% on S, 36% on Hf, 26% on Zr", "1.25: up, filled, 38% on Hf, 37% on S, 25% on Zr", "1.11: down, filled, 36% on S, 35% on Hf, 29% on Zr", "1.37: down, filled, 41% on Hf, 36% on S, 23% on Zr", "1.91: down, empty, 47% on Hf, 39% on S, 14% on Zr"], "r²SCAN+rVV10 with spin–orbit coupling": ["0.76: filled", "0.85: filled", "0.90: filled", "0.97: filled", "1.09: filled", "1.30: empty"]}, "charge_correction_eV": 0.3, "nearest_atoms": ["Zr 0.00 0.00 2.48", "S 1.97 1.08 1.56", "S 0.05 -2.24 1.55", "S -1.93 1.12 1.53", "Hf -1.71 -1.01 0.07", "Hf 0.03 2.00 0.08", "Hf 1.78 -1.02 0.00"]}, {"charge": -2, "method": "HSE06", "net_spin_μB": 0, "structure": "One Zr lies 1.01 Å beyond the sheet's outer plane of atoms, in line with a site of S on the sheet's far side along the normal, with 3 S at 2.42 Å and 3 Hf at 3.12 Å.", "Bader_charges_e": ["Zr +1.27"], "one_electron_levels_in_the_gap_eV": {"HSE06": ["1.10: filled, 37% on Hf, 35% on S, 28% on Zr", "1.39 (×2): filled, 42% on Hf, 36% on S, 22% on Zr"], "r²SCAN+rVV10 with spin–orbit coupling": ["0.84 (×2): filled", "1.08 (×4): filled"]}, "charge_correction_eV": 1.58, "nearest_atoms": ["Zr 0.00 0.00 2.46", "S -1.94 1.12 1.54", "S 1.94 1.12 1.54", "S 0.00 -2.24 1.54", "Hf 0.00 1.99 0.06", "Hf -1.73 -1.00 0.07", "Hf 1.73 -1.00 0.06"]}], "lowest_neutral_shapes_of_the_search": [{"method": "r²SCAN+rVV10, roughly, in the small cell", "above_the_lowest_eV": 0.0, "net_spin_μB": 2, "structure": "One Zr lies 1.03 Å beyond the sheet's outer plane of atoms, in line with a site of S on the sheet's far side along the normal, with 3 S at 2.44 Å and 3 Hf at 3.17 (×2) and 3.19 Å."}, {"method": "r²SCAN+rVV10, roughly, in the small cell", "above_the_lowest_eV": 0.14, "net_spin_μB": 0, "structure": "One Zr lies 1.05 Å beyond the sheet's outer plane of atoms, in line with a site of S on the sheet's far side along the normal, with 3 S at 2.43 Å and 3 Hf at 3.12 (×2) and 3.49 Å."}, {"method": "r²SCAN+rVV10, roughly, in the small cell", "above_the_lowest_eV": 0.72, "net_spin_μB": 2, "structure": "One Zr lies 1.23 Å beyond the sheet's outer plane of atoms, in line with a site of Hf along the normal, with 3 S at 2.47 Å and 1 Hf at 2.76 Å."}], "run_times": ["r²SCAN+rVV10 single point in our DFT code (36 atoms): 14 s on 4 vCPUs (AMD EPYC).", "r²SCAN+rVV10 rough relaxations of the search, up to eight in turn, in our DFT code, 17 runs (37 atoms): 63 to 5,231 s each on 4 vCPUs (AMD EPYC 9755).", "relaxations with a learned potential, and not DFT (37 atoms): 6 s on one shared H100.", "r²SCAN+rVV10 single point in our DFT code, 7 runs (108 to 109 atoms): 43 to 643 s each on 16 vCPUs (AMD EPYC, AMD EPYC 9755).", "r²SCAN+rVV10 relaxation in our DFT code, 9 runs (109 atoms): 151 to 641 s each on 16 vCPUs (AMD EPYC 9755, Intel Xeon 6975P-C).", "HSE06 single point in our DFT code (108 atoms): 17 s on one H200.", "HSE06 relaxation in our DFT code, 15 runs (109 atoms): 13 to 41 s each on one H100.", "HSE06 search for a lower electronic state in our DFT code, 7 runs (109 atoms): 40 to 81 s each on one H100.", "r²SCAN+rVV10 search for a lower electronic state in our DFT code, 7 runs (109 atoms): 443 to 3,818 s each on 16 vCPUs (AMD EPYC 9755).", "screened hybrid single point in our DFT code (108 atoms): 38 s on one H200.", "screened hybrid single point with a search for a lower electronic state in our DFT code, 5 runs (109 atoms): 55 to 138 s each on one H100.", "rev-vdW-DF2 single point in our DFT code (108 atoms): 30 s on 16 vCPUs (AMD EPYC).", "rev-vdW-DF2 relaxation with a search for a lower electronic state in our DFT code, 5 runs (109 atoms): 134 to 475 s each on 16 vCPUs (AMD EPYC 9755).", "r²SCAN+rVV10 spin–orbit single point in our DFT code (108 atoms): 22 s on one H100.", "r²SCAN+rVV10 spin–orbit single point with a search for a lower electronic state in our DFT code, 5 runs (109 atoms): 21 to 52 s each on one H100."]}